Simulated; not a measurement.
{"formula": "Zr2Ti2In", "space_group": "I4/mmm", "property": "magnetic ground state among collinear orders", "method": {"name": "r²SCAN", "program": "dft", "known_error": "On metals with no moment on V to Ni or in an f shell in our tests, it told rightly whether a magnet has a net moment or is an antiferromagnet in 4 of 7, gave moments to 7 of 18 that have no magnetic order, and made weak magnets' moments several times too large. Its competing phases and elements may have used any of our builds. Put on one zero, their energies agreed within 0.13 meV per atom in nine of ten, but about one magnetic run in fifty ended in another state."}, "values": {"magnetic_order": "none", "kind_of_order_is_decided_in_this_method": true, "net_moment_μB_per_formula_unit": 0.0}, "structure": {"cell": {"a": 3.049, "c": 22.048}, "sites": [["Zr", "4e", 0, 0, 0.3913], ["Ti", "4e", 0, 0, 0.2067], ["In", "2a", 0, 0, 0]], "relaxed_in": "r²SCAN", "starting_structure": "a calculated one from the Alexandria database"}, "ground_state": {"method": "r²SCAN", "program": "dft", "energy_above_hull_meV_per_atom": 87}, "notes_on_the_results": {"notes": ["No lower state came from starting with parallel or opposed spins."]}}